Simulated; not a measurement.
{"formula": "RuGa", "space_group": "Pm-3m", "property": "an error bar on a formation energy", "method": {"name": "BEEF-vdW's ensemble, starting from the crystal as relaxed in r²SCAN", "program": "VASP 6.6.1", "settings": {"compare": "elements"}, "run_in": "BEEF-vdW", "as_run": ["Energies in BEEF-vdW, by VASP. Each spread is one standard deviation over its ensemble of functionals, with the structures and densities held.", "The crystal was relaxed again in BEEF-vdW, without spin, as its ground state had no moments, and its volume grew by 4.3%."], "by_quantity": ["formation energy: BEEF-vdW, with its ensemble's spread"], "in_general": "The crystal, its elements and competing phases are relaxed in BEEF-vdW, a trained functional with an ensemble of variants (Wellendorff et al., 2012). Of our 124 nonmagnetic compounds, 65% had a measured enthalpy within one spread. BEEF-vdW's formation enthalpies were 0.18 eV per atom too shallow for insulators, 0.12 for carbides, nitrides and borides, and about right for intermetallics. The spread misses errors that all variants share, as in NiO. VASP gives the energies, their parts, forces and stresses, and ASE makes the ensemble's members from the parts. Our own scripts step the structures to their minima, take differences between phases, and work out the members' spread and shares."}, "notes": ["Energies in BEEF-vdW, by VASP. Each spread is one standard deviation over its ensemble of functionals, with the structures and densities held.", "It wasn't set against any competing phase."], "structure": {"cell": {"a": 2.998}, "sites": [["Ru", "1a", 0, 0, 0], ["Ga", "1b", 0.5, 0.5, 0.5]], "relaxed_in": "r²SCAN", "starting_structure": "a measured one from the Crystallography Open Database"}, "values": {"formation_energy_in_BEEF-vdW_in_eV_per_atom": -0.27, "spread_of_the_formation_energy_over_BEEF-vdW's_ensemble_in_eV_per_atom": 0.113}, "notes_on_the_results": {"notes": ["The crystal was relaxed again in BEEF-vdW, without spin, as its ground state had no moments, and its volume grew by 4.3%.", "Formation energy: −0.270 eV per atom, with a spread of 0.113, from hcp Ru (space group P6_3/mmc) and α-Ga (space group Cmce)."], "on_the_method": {"uncertainty_of_the_calculation": {"formation energy": "0.11 eV per atom"}}}, "run_times": {"this_calculation": ["VASP, BEEF-vdW single point (2 atoms, 256 k-points, light settings): 34 s on 16 vCPUs (AMD EPYC).", "The learned potential PET-OMat, finite-difference Hessian to precondition DFT's relaxation, 2 runs (2 atoms): 10 to 12 s each on 4 vCPUs (AMD EPYC).", "VASP, BEEF-vdW relaxation, 2 runs (2 atoms, 3 steps): 40 s (13×13×13 k-mesh) and 1.9 min (4,000 k-points) on 16 vCPUs.", "VASP, BEEF-vdW single point with its error ensemble, 3 runs: from 23 s (2 atoms, 4,000 k-points) to 2.6 min (4 atoms, 1,440 k-points) on 16 vCPUs (Intel Xeon), summing to 3.4 min.", "Together these used 1.8 vCPU-hours."]}}